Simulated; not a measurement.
{"formula": "BaZn4", "space_group": "I4/mmm", "property": "orbital make-up of the electronic states", "method": {"name": "r²SCAN, with Löwdin's projections of the states", "program": "our DFT code", "known_error": "In our tests on 61 crystals, our DFT code and VASP agreed within 0.05 eV on a centre and 1 point on a share nine times in ten, but another choice of orbitals often changes a share by 10 to 60% of itself, and typically moves a centre by 0.1 eV, or by 0.3 for an early metal's d and 0.7 for a metal's p."}, "notes": ["Our DFT code projects the states on free atoms' orbitals, made orthogonal by Löwdin's method, and our own script averages over energy, so counts and shares are approximate.", "A shell's centre is the mean energy of the middle 80% of its filled states, over all its element's atoms, and its marks are the means around their 10% and 90% points. Its count includes its share of the bonds, so a formally empty shell has one too.", "In our tests against measurement (in arXiv:1505.05245 and arXiv:2007.11150), r²SCAN put the d states of Zn and Cd 1.6 to 3.2 eV too high.", "Energies are from the Fermi level, and states are counted down to −17 eV. A shell may have gaps between its marks, so its centre is a mean and needn't be a level. Weight in a distant band can pull a mark far out, and the centre too.", "Densities of states are of both spins, and are converged to about 5%, except beside narrow peaks and in dips. Those at the Fermi level are averaged over about 0.1 eV, so beside a steep edge they take in its tail.", "The empty d shell of Ba is projected on for the shares, and not for the counts.", "The d shell of Ba is wide enough to take in part of the neighbours' states, so its weight at the Fermi level can be too high.", "These states are calculated without spin–orbit coupling, which would split Ba 5p."], "caution": "Some of these results are doubtful; see the notes after them.", "structure": {"cell": {"a": 4.485, "c": 10.945}, "sites": [["Ba", "2a", 0, 0, 0], ["Zn", "4d", 0, 0.5, 0.25], ["Zn", "4e", 0, 0, 0.3666]], "relaxed_in": "r²SCAN", "starting_structure": "a calculated one from the Open Quantum Materials Database"}, "values": {"filled_shells": {"Ba 5p": {"electrons_per_atom": 6.0, "centre_eV": -13.62, "lower_mark_eV": -13.8, "upper_mark_eV": -13.5}, "Zn 3d": {"electrons_per_atom": 10.0, "centre_eV": -7.37, "lower_mark_eV": -7.8, "upper_mark_eV": -6.9}}, "states_at_the_fermi_level_per_eV_per_atom": 0.59, "mean_states_per_eV_per_atom_in_ranges_from_the_fermi_level": {"−1.5 to 0 eV": 0.43, "−0.3 to 0 eV": 0.5, "0 to 0.3 eV": 0.68, "0 to 1.5 eV": 0.44}, "shares_at_the_fermi_level_percent": {"Ba 5d": 38, "Zn 3d": 1, "the rest": 62}, "states_at_the_fermi_level_per_eV_per_atom_of_its_element": {"Ba 5d": 1.1, "Zn 3d": 0.006}}, "ground_state": {"method": "r²SCAN", "program": "our DFT code", "energy_above_hull_meV_per_atom": 60, "magnetic_order": "none"}, "notes_on_the_results": {"notes": ["Within 1.5 eV of the Fermi level the density of states, per eV and atom and averaged over about 0.1 eV, is highest (0.71) at +0.10 eV. It stays above half of that from −0.93 to +0.83 eV. Within 1.5 eV of the Fermi level it is lowest (0.24) at the upper end of that range.", "The rest of the states lies in shells that aren't named, such as most elements' outer s, or in no orbital, as between the atoms. At the Fermi level it is so large that the named shells are a poor description. Most metals' empty p shells aren't projected on, so their neighbours' counts and shares take in part of that weight."]}, "run_times": {"this_property": ["Our DFT code, r²SCAN single point with density of states, 2 runs (5 atoms, 9×9×9 k-mesh, 16×16×16 k-mesh for the density of states): 26 to 34 s each on 4 vCPUs (AMD EPYC).", "Of these, the runs added for the analysis of the shells (methods run: r²SCAN) used 2.3 vCPU-minutes.", "Of these, the runs added for the analysis of the Fermi level (methods run: r²SCAN) used 1.7 vCPU-minutes.", "A calculation may also rest on runs that weren't added for it."]}}